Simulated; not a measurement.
{"formula": "Cu2ZnSnSe4", "space_group": "I-42m", "property": "point defect", "of": {"defect": "Cu vacancy"}, "method": {"name": "HSE06 supercell at one k-point, with the atoms held where r²SCAN left them after a search in PBEsol, and corrected for its size", "program": "VASP 6.6.1, with our DFT code for the band gap and the permittivities, and pydefect 0.10.1 for the correction", "known_error": "This sort of defect wasn't checked systematically, but donors' levels deeper than 0.1 eV were 0.3 eV from measured ones on average, and anion vacancies' 0.5 eV; those tests had no host whose gap r²SCAN closes."}, "notes": ["Charges from +1 to −1 were calculated, in a supercell of 48 atoms whose images lie 10.7 Å apart. There, at one mean-value k-point, away from Γ, VASP relaxed six defect structures with PBEsol, and then, with r²SCAN, the best at each charge that the defect held. A relaxation stops, often at its first step in the second functional, once it is predicted to gain under 4 meV more in the first or 8 meV in the second, and that gain is counted. One that runs out of steps may have up to 50 meV left. The size correction (after Kumagai and Oba) uses a static permittivity of 10.5 to 11.1 by axis, from our DFT code's perturbation theory with r²SCAN. That functional gives this crystal next to no gap, so the permittivity is a rough one, from a coarse k-mesh that avoids the points of high symmetry, and with the response to a field in HSE06.", "A shallow level's depth isn't the hybrid's own, since the model takes its mass and permittivity from the study in r²SCAN.", "The values leave out spin–orbit coupling.", "The remaining notes are on the crystal's structure and ground state.", "r²SCAN puts Cu's and Ag's filled d levels too high, so such a compound's gap is typically 0.6 to 1.1 eV too narrow, and can close."], "caution": "Some of these results are doubtful; see the notes after them.", "structure": {"cell": {"a": 5.69, "c": 11.417}, "sites": [["Cu", "4d", 0, 0.5, 0.25], ["Zn", "2a", 0, 0, 0], ["Sn", "2b", 0, 0, 0.5], ["Se", "8i", 0.2411, 0.2411, 0.1342]], "relaxed_in": "r²SCAN", "starting_structure": "a calculated one from the Materials Project"}, "values": {"host_band_gap_eV": 0.61, "stable_charges": [0, -1], "transition_levels": [{"charges": "0/-1", "above_valence_band_eV": 0.05, "below_conduction_band_eV": 0.56, "kind": "shallow acceptor"}]}, "ground_state": {"method": "r²SCAN", "program": "our DFT code", "energy_above_hull_meV_per_atom": 9, "magnetic_order": "none"}, "notes_on_the_results": {"notes": ["VASP then ran HSE06 on two of the defect's structures and on the perfect cell, with the atoms held. Those are the states that were stable in r²SCAN or might become so, and the hybrid hasn't tested any other charge. The valence-band top is the perfect cell's highest level, moved by r²SCAN's step from its k-point to the true top, and the gap of 0.6 eV is HSE06's by our DFT code.", "As the Fermi level rises through the gap, the defect's charge goes from 0 to −1. (0/−1) is shallow: no deeper state of its hole was found, and a hydrogen-like model with a calculated band mass of 0.43 free-electron masses binds it by roughly 0.05 eV. No positive state was found to be stable in the gap.", "Counting from the valence-band top, the study from r²SCAN's energies, in the same gap, has (0/−1) shallow, about 0.05 eV from the valence-band top by a hydrogen-like model.", "At a charge of −1, its 4 nearest Se (at first 2.41 Å away) move about 0.1 Å inwards.", "In HSE06 some of the charge is in a band at a charge of 0, so that state is left out.", "These further numbers aren't settled. A state at a charge of 0 isn't counted, since some of the charge is in a band. If it is counted, then by HSE06's own states, at 0 and −1, (0/−1) lies 0.03 eV inside the valence band. The energy of so spread a hole depends on the cell. At its one k-point, the perfect crystal's highest filled level lies 0.31 eV below the valence-band top, and the hole gains up to 0.12 eV by exchange with itself.", "With so narrow a gap in r²SCAN the bands are far from parabolic, so the band mass is rough, and so is a shallow level's depth.", "In r²SCAN the crystal's bands meet or nearly do, so its step to the valence-band top is rough.", "Another form of this crystal is 4 meV per atom lower, so this one may be unstable to a distortion that this supercell can't hold."]}, "run_times": {"this_property": ["Our DFT code, r²SCAN single point (8 atoms, 75 k-points): 9 s on 4 vCPUs (AMD EPYC).", "Our DFT code, HSE06 single point with band energies, 2 runs (8 atoms, 75 k-points): 49 s (bands at 2 k-points) and 58 s (bands at 3 k-points) on 16 vCPUs (AMD EPYC).", "Our DFT code, HSE06 single point (8 atoms, 75 k-points): 31 s on 16 vCPUs (AMD EPYC).", "Our DFT code, r²SCAN single point with band energies (8 atoms, 5×5×5 k-mesh, bands at 4 k-points): 9 s on 4 vCPUs (AMD EPYC).", "Our DFT code, r²SCAN DFPT permittivity and Born charges with their ground state, stopped by an error (8 atoms, 75 k-points): 20 s on 16 vCPUs (AMD EPYC).", "Our DFT code, HSE06 DFPT permittivity and Born charges with their ground state (8 atoms, 75 k-points): 19 min on 32 vCPUs (AMD EPYC).", "Our DFT code, r²SCAN DFPT Γ-point phonons with their ground state (8 atoms, 75 k-points): 11 min on 16 vCPUs (AMD EPYC).", "pydefect, finite-size charge corrections, 6 runs: 2 s each on 4 vCPUs, summing to 12 s.", "Its runs, timed or not, include those on the perfect crystal, and the semilocal search for the defect's structures."]}}